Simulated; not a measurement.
{"formula": "ZrAgIn", "space_group": "P6_3/mmc", "property": "relaxed structure and formation energy", "method": {"name": "r²SCAN", "program": "dft", "known_error": "On alloys and other crystals with few anions or none in our tests, it missed measured formation enthalpies by 0.05 eV per atom and volumes by 1.5% on average. Its competing phases and elements may have used any of our builds. Put on one zero, their energies agreed within 0.13 meV per atom in nine of ten, but about one magnetic run in fifty ended in another state."}, "notes": ["A learned potential took the relaxation's first steps, and DFT finished it. No distortion of lower symmetry was looked for, except any that an order of spins or orbitals brings, so the crystal may be unstable against one.", "The hull is built from a list of measured and predicted phases of these elements, in the same method. Most of those were relaxed by a learned potential and then loosely by DFT, which in a few left the potential's cell as it was.", "In our tests the cohesive energies of 22 transition metals missed by 0.4 eV per atom on average, and a compound carries its elements' errors in proportion.", "The states at the Fermi level are averaged over about 0.1 eV.", "The formation energy is relative to ω-Zr (lower in r²SCAN than its usual form), fcc Ag and tetragonal In."], "structure": {"cell": {"a": 4.763, "c": 6.238}, "sites": [["Zr", "2a", 0, 0, 0], ["Ag", "2c", "1/3", "2/3", 0.25], ["In", "2d", "1/3", "2/3", 0.75]], "relaxed_in": "r²SCAN", "before_relaxation": {"source": "a calculated one from the Alexandria database", "space_group": "P6_3/mmc", "cell": {"a": 4.799, "c": 6.247}, "sites": [["Zr", "2a", 0, 0, 0], ["Ag", "2c", "1/3", "2/3", 0.25], ["In", "2d", "1/3", "2/3", 0.75]]}}, "values": {"formation_energy_eV_per_atom": -0.24, "energy_above_hull_meV_per_atom": 50, "cohesive_energy_eV_per_atom": 3.89, "band_gap_eV": 0.0, "states_at_fermi_level_per_eV_per_atom": 0.75, "unenhanced_sommerfeld_coefficient_mJ_per_K2_per_mol_of_atoms": 1.77, "density_g_per_cm3": 8.5, "volume_Å3_per_atom": 20.43, "magnetic_order": "none", "dimensions_of_bonding": 3, "is_polar": false, "nearest_neighbours_Å": {"Ag–In": 2.75, "Zr–Zr": 3.12}, "neighbours": {"Zr": "2 Zr at 3.12 Å, 6 Ag at 3.16 Å and 6 In at 3.16 Å", "Ag": "5 In (3 at 2.75 and 2 at 3.12 Å) and 6 Zr at 3.16 Å", "In": "5 Ag (3 at 2.75 and 2 at 3.12 Å) and 6 Zr at 3.16 Å"}, "lowest_mixture_of_other_formulas": [{"formula": "ZrIn", "space_group": "P4/mmm", "share_of_atoms": 0.667, "formation_energy_eV_per_atom": -0.434, "structure_is_from": "the Materials Project"}, {"formula": "Ag", "share_of_atoms": 0.333}], "energy_above_that_mixture_meV_per_atom": 50}, "notes_on_the_results": {"notes": ["Another structure of this formula, one from Alexandria in space group Cmcm, lies 11 meV per atom below the crystal. That structure has a formation energy of −0.251 eV per atom and 20.3 Å³ per atom, and is listed with 6 atoms in its primitive cell. On its own mesh of k-points, that structure's gap is zero in r²SCAN.", "No lower state came from starting with parallel or opposed spins."]}, "run_times": {"relaxation_and_ground_state": ["The learned potential PET-MAD, first guess at the structure, which DFT may not use (6 atoms): 10 s on 4 vCPUs (AMD EPYC).", "r²SCAN single point, 8 runs: from 13 s (6 atoms, 384 k-points, light settings) to 57 s (12 atoms, 192 k-points, spin-polarised, light settings) on 4 vCPUs (Intel Xeon), summing to 3.3 min.", "r²SCAN single point, 3 runs (12 atoms, 192 k-points, spin-polarised, light settings): 9 to 17 s each on 16 vCPUs, summing to 40 s.", "r²SCAN relaxation (6 atoms, 384 k-points, 5 steps): 15 s on 4 vCPUs (Intel Xeon).", "r²SCAN relaxation (6 atoms, 968 k-points, 4 steps): 14 s on 16 vCPUs (Intel Xeon).", "r²SCAN single point with band energies (6 atoms, 448 k-points, bands at 162 k-points): 17 s on 4 vCPUs (Intel Xeon).", "Together these used 30 vCPU-minutes."]}}